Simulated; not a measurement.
{"what": "The least recoil energy that knocks F off a surface, as in sputtering and in the ion step of plasma atomic layer etching", "surface": "bare monoclinic HfO₂(-111), then modified (added HF: 1 in the cell, or 0.8 per nm²)", "kick": "It's given to the F atom, along the outward normal.", "series": "Other records change the material, its ending, the modifier, its coverage, the kicked atoms or the angle.", "method": "Born–Oppenheimer molecular dynamics in plane-wave PAW DFT, with r²SCAN in VASP, a cutoff of 400 eV and no dipole correction. It has Γ alone, Gaussian smearing of 0.08 eV, whose free energy it follows, and the PAW files F, H, Hf_pv and O.", "search": "The kicked atoms are given one common velocity, and the rest start still, at 0 K. Velocity Verlet moves them on VASP's forces, with no thermostat and a time step that keeps each move under about 0.1 Å. As bonds stretch, the electrons are solved again from spin-polarised starts, and a lower state is taken. A trial near the threshold then goes back to about where that state became the lower. The energy that it still gains is added to the outward motion of the kicked atoms and their ligands. A trial ends once the leading atom has turned back, or has come clear, with whatever it carries, by 2.5 Å more than the covalent radii's sum and at least 4 Å, or by 0.8 Å less once it's over the whole slab and pulled by under 0.2 eV/Å. One that does neither in 1.6 ps or 700 steps, or that nears the slab's next image, counts as not leaving. One that is clear counts as leaving if it has energy to spare. That is its kinetic energy along the normal, less the binding that remains and the numerical drift of the total energy, of which a hot molecule, or one with atoms that weren't kicked, is charged only its rise's share. The binding comes from the slab and the fragment calculated apart, each neutral and as it stands. Kicks are tried until one that takes it off and one that doesn't lie within 6%. That assumes that a stronger kick never does less, which can fail where the atom runs into others or can take them with it. Where that seemed likely, a weaker kick was tried too.", "limits": "This is one site and one direction, and counts only the first flight. What leaves is taken to be neutral, and the electrons stay in their lowest state that was found. Their total spin is free to change, which a real flight may be too quick for, and would then cost more. There are no vibrations, which would spread the threshold, and no spin–orbit coupling, which would lower it for a heavy open-shell atom. It isn't the ion energy at which sputtering begins, since an ion passes on only part of its energy, and that has to be turned outwards.", "check_against_measurements": "Three thresholds in r²SCAN were checked against electron-beam damage. A threshold's largest part is the energy to free an atom, which was checked by 24 elements' cohesive energies, without zero-point or spin–orbit terms. In r²SCAN those are a mean of 0.36 eV (6%) off, and the differences between elements 0.51 eV (25%), of which 94% have the right sign. The three thresholds meet the marks that were set beforehand, and those differences miss theirs, of 20%. Neither check has a surface of this sort, so it's unchecked.", "slab": "Hf₃₆FHO₇₂, over 131 Å². The slab was cut from the bulk crystal, with 3 trilayers, of which the lowest is held. Its back is bare and relaxed. The modified layer is the lowest, in r²SCAN+rVV10 in our DFT code, of those that learned potentials proposed after 4,679 trial structures. A plasma leaves a layer that is less ordered, and often thicker. Its lattice is r²SCAN+rVV10's, from our DFT code. Its free atoms were relaxed in r²SCAN in VASP, to a largest force of 0.04 eV/Å.", "threshold_in_r²SCAN": {"eV": 8.39, "between_eV": [8.028, 8.47], "found": "where the spare energy vanishes, by interpolation", "the_F_leaves_just_above_it_as": "F", "ratio_to_the_frozen_removal_energy": 1.12}, "doubts": ["Some of these results are doubtful; see the notes after them."], "the_kicked_atoms": {"about": "In r²SCAN, before the kick. Bonds are judged by distance, up to 1.25 times the covalent radii's sum, but none is counted between a compound's cations, and only one for an H on a non-metal. Bader's charges scatter by about 0.1 e between like atoms.", "kicked_mass_Da": 19.0, "depth_of_the_F_under_the_highest_atom_Å": 0.81, "bonds_to_the_rest_Å": {"F–Hf": [2.14, 2.15]}, "Bader_charges_e": {"the_kicked_F": -0.76, "mean_of_the_atoms_that_hold_it": {"Hf": 2.67}}, "the_slab's_gap_on_these_k_points_eV": 4.59}, "frozen_removal_energy": {"about": "The energy to take the kicked atoms far away with every atom frozen, theirs and the slab's, as single points on the r²SCAN structure. The slab and the free atoms are each neutral, and each the lowest that a few starting spins led to. The other methods start from r²SCAN's electronic states, and only rVV10 has long-range dispersion. Nothing relaxes, so it's more than a desorption energy.", "eV": {"r²SCAN": 7.5, "r²SCAN+rVV10": 7.58, "PBEsol": 7.73, "RPBE": 7.0, "HSE06": 7.27}, "the_methods": "agree that it costs energy", "spread_eV": 0.72, "spread_%_of_r²SCAN's": 9.6, "moments_in_r²SCAN_μB": {"free F": 1, "the slab that is left": 1.0}}, "trials_in_r²SCAN": [{"kick_eV": 8.028, "outcome": "F comes clear, but would fall back", "after_fs": 65, "steps_calculated": 48, "highest_rise_Å": 3.82, "kinetic_energy_along_the_normal_eV": 1.6, "binding_that_remains_eV": 1.87, "spare_eV": -0.39, "gained_by_changes_of_spin_state_eV": 0.02, "drift_of_the_total_energy_%_of_the_kick": 1.5}, {"kick_eV": 8.47, "outcome": "F leaves", "after_fs": 59, "steps_calculated": 45, "highest_rise_Å": 3.77, "kinetic_energy_along_the_normal_eV": 2.08, "binding_that_remains_eV": 1.88, "spare_eV": 0.08, "gained_by_changes_of_spin_state_eV": 0.03, "drift_of_the_total_energy_%_of_the_kick": 1.5}, {"kick_eV": 8.936, "outcome": "F leaves", "after_fs": 55, "steps_calculated": 43, "highest_rise_Å": 3.73, "kinetic_energy_along_the_normal_eV": 2.57, "binding_that_remains_eV": 1.89, "spare_eV": 0.56, "gained_by_changes_of_spin_state_eV": 0.03, "drift_of_the_total_energy_%_of_the_kick": 1.4}, {"kick_eV": 10.81, "outcome": "F leaves", "after_fs": 45, "steps_calculated": 41, "highest_rise_Å": 3.66, "kinetic_energy_along_the_normal_eV": 4.49, "binding_that_remains_eV": 1.91, "spare_eV": 2.47, "gained_by_changes_of_spin_state_eV": 0.04, "drift_of_the_total_energy_%_of_the_kick": 0.9}], "the_slowest_flight_that_left": {"about": "In r²SCAN, after the kick of 8.47 eV. The rise, the kinetic energy and the pull are along the normal, for the centre of mass of the kicked atoms with any ligands that hung on them, less any that have broken away. Their moment is that within the PAW spheres, which hold only part of it.", "columns": ["fs", "rise_Å", "kinetic_energy_eV", "the_cell's_potential_energy_eV", "pull_back_eV_per_Å", "moment_μB"], "rows": [[5.91, 0.54, 7.57, 0.91, 2.68, 0.0], [12.35, 1.07, 6.05, 2.41, 2.81, 0.0], [18.33, 1.52, 4.88, 3.49, 2.36, 0.0], [26.37, 2.05, 3.81, 4.51, 1.71, 0.0], [35.26, 2.57, 3.04, 5.24, 1.2, 0.0], [44.26, 3.05, 2.53, 5.71, 0.88, 0.0], [54.76, 3.56, 2.19, 5.98, 0.56, 0.25]], "hardest_pull_eV_per_Å": 2.93, "at_a_rise_of_Å": 0.81, "as_F_comes_clear": {"angle_from_the_normal_deg": 14, "kinetic_energy_of_its_sideways_motion_eV": 0.12, "kinetic_energy_of_the_slab_eV": 0.35, "largest_move_of_an_atom_of_the_slab_Å": 0.26}}, "least_energy_of_a_particle_that_could_give_the_kick": {"about": "By the kinematics of one elastic head-on collision, from the r²SCAN threshold. They hold only for one direct hit from behind the atom, as by an electron that has crossed a thin foil, and aren't thresholds for a plasma's ions.", "an_ion_eV": {"He": 14.6, "Ne": 8.4, "Ar": 9.61, "Kr": 13.9, "Xe": 19.0}, "an_electron_keV": 68.1}, "tests_of_the_method": {"The frozen removal energy in r²SCAN on a shifted 2×2 mesh": {"eV": 7.51, "difference_eV": 0.01, "difference_%": 0.1}}, "structure": {"about": "In Å, with atoms counted from 0.", "cell": [[11.87, 0.0, 0.0], [-4.945, 11.033, 0.0], [0.0, 0.0, 23.6]], "symbols": ["O", "O", "O", "O", "O", "O", "O", "O", "O", "Hf", "Hf", "Hf", "O", "O", "O", "Hf", "Hf", "Hf", "Hf", "Hf", "Hf", "O", "O", "O", "Hf", "Hf", "Hf", "O", "O", "O", "O", "O", "O", "O", "O", "O", "O", "O", "O", "O", "O", "O", "O", "O", "O", "Hf", "Hf", "Hf", "O", "O", "O", "Hf", "Hf", "Hf", "Hf", "Hf", "Hf", "O", "O", "O", "Hf", "Hf", "Hf", "O", "O", "O", "O", "O", "O", "O", "O", "O", "O", "O", "O", "O", "O", "O", "O", "O", "O", "Hf", "Hf", "Hf", "O", "O", "O", "Hf", "Hf", "Hf", "Hf", "Hf", "Hf", "O", "O", "O", "Hf", "Hf", "Hf", "O", "O", "O", "O", "O", "O", "O", "O", "O", "H", "F"], "positions": [[-3.286, 10.529, 2.0], [2.319, 6.852, 2.0], [7.924, 3.174, 2.0], [4.985, 4.093, 2.448], [10.59, 0.416, 2.448], [-0.62, 7.771, 2.448], [4.385, 0.5, 2.553], [5.045, 7.855, 2.553], [-1.22, 4.177, 2.553], [-1.768, 9.662, 2.904], [3.837, 5.984, 2.904], [9.442, 2.306, 2.904], [2.559, 4.306, 2.949], [8.164, 0.628, 2.949], [-3.046, 7.983, 2.949], [3.79, 2.556, 3.16], [4.451, 9.911, 3.16], [-1.815, 6.234, 3.16], [0.645, 3.773, 3.445], [6.25, 0.095, 3.445], [6.91, 7.45, 3.445], [1.771, 1.988, 3.136], [2.431, 9.343, 3.136], [8.036, 5.665, 3.136], [0.579, 0.316, 3.425], [1.239, 7.671, 3.425], [6.844, 3.994, 3.425], [5.826, 2.098, 3.943], [6.486, 9.454, 3.943], [0.221, 5.776, 3.943], [0.09, 9.564, 4.154], [5.695, 5.886, 4.154], [-0.571, 2.208, 4.154], [-2.697, 10.416, 4.492], [2.908, 6.738, 4.492], [8.513, 3.06, 4.492], [3.738, 2.892, 5.123], [4.391, 10.256, 5.128], [-1.863, 6.569, 5.122], [1.034, 3.852, 5.495], [6.641, 0.178, 5.498], [7.296, 7.54, 5.487], [0.234, 0.278, 5.73], [0.893, 7.626, 5.729], [6.481, 3.94, 5.727], [5.506, 2.02, 6.038], [6.136, 9.392, 6.014], [-0.117, 5.697, 6.022], [4.222, 0.426, 6.181], [4.875, 7.788, 6.181], [-1.386, 4.107, 6.204], [0.379, 9.6, 6.269], [5.979, 5.924, 6.259], [-0.311, 2.257, 6.304], [-2.659, 10.883, 6.465], [2.94, 7.227, 6.497], [8.522, 3.522, 6.485], [-1.563, 9.03, 6.569], [4.045, 5.349, 6.58], [9.639, 1.672, 6.546], [2.779, 3.767, 6.714], [8.36, 0.105, 6.773], [-2.837, 7.437, 6.718], [1.761, 1.831, 7.054], [2.428, 9.198, 7.051], [8.027, 5.517, 7.013], [1.616, 5.599, 7.263], [7.229, 1.93, 7.288], [-3.981, 9.289, 7.253], [4.475, 2.843, 7.616], [5.177, 10.246, 7.616], [-1.077, 6.573, 7.615], [0.411, 10.094, 8.274], [6.027, 6.456, 8.247], [-0.254, 2.696, 8.335], [-2.373, 10.953, 8.58], [3.221, 7.233, 8.604], [8.889, 3.573, 8.56], [2.417, 3.676, 8.807], [8.017, 0.018, 8.861], [-3.163, 7.376, 8.79], [1.474, 1.724, 9.193], [2.098, 9.148, 9.334], [7.667, 5.477, 9.282], [0.292, 0.115, 9.66], [0.892, 7.46, 9.616], [6.444, 3.831, 9.374], [1.982, 5.666, 9.309], [7.667, 2.06, 9.477], [-3.572, 9.362, 9.299], [4.477, 3.24, 9.565], [5.174, 10.543, 9.572], [-1.113, 6.913, 9.57], [5.72, 1.527, 9.91], [6.407, 8.805, 9.817], [0.079, 5.105, 9.851], [-0.485, 10.848, 9.861], [5.081, 7.147, 9.84], [-1.391, 3.48, 9.889], [-1.711, 8.981, 10.177], [3.868, 5.269, 10.183], [9.732, 1.47, 9.964], [3.251, 1.689, 10.267], [3.954, 9.01, 10.292], [-2.331, 5.425, 10.236], [-3.344, 3.121, 11.139], [1.005, 9.961, 10.756], [6.584, 6.228, 10.735], [-3.778, 3.851, 11.603], [0.359, 2.604, 10.791]], "held_atoms": [0, 1, 2, 3, 4, 5, 6, 7, 8, 9, 10, 11, 12, 13, 14, 15, 16, 17, 18, 19, 20, 21, 22, 23, 24, 25, 26, 27, 28, 29, 30, 31, 32, 33, 34, 35], "kicked_atoms": [109], "direction_of_the_kick": [0, 0, 1], "moves_of_over_0.2_Å_by_the_end_of_the_trial_at_8.47_eV": {"O 74": [0.08, -0.04, 0.25], "H 108": [-0.01, -0.16, 0.18], "F 109": [-0.4, 0.19, 3.77]}}, "notes_on_the_results": {"doubts": ["At 8.028 eV much binding remained where the trajectory stopped, 1.87 eV (23% of the kick). That usually means that the fragment still shares charge with the slab, which r²SCAN exaggerates. Any further loss to the slab is neglected.", "At 8.47 eV much binding remained where the trajectory stopped, 1.88 eV (22% of the kick). That usually means that the fragment still shares charge with the slab, which r²SCAN exaggerates. Any further loss to the slab is neglected."]}, "run_times": ["r²SCAN relaxation in VASP (110 atoms): 547 s on 32 vCPUs (Intel Xeon).", "single point in VASP (r²SCAN), 8 runs (109 to 110 atoms): 126 to 676 s each on 32 vCPUs (AMD EPYC, Intel Xeon).", "single points of a free atom or molecule in VASP, in several spin states (r²SCAN) (1 atoms): 45 s on 16 vCPUs (AMD EPYC).", "a leg of a r²SCAN trajectory in VASP, 6 runs (110 atoms): 1,153 to 4,634 s each on 32 vCPUs (AMD EPYC, Intel Xeon).", "single points in VASP (r²SCAN, r²SCAN+rVV10, PBEsol, RPBE), 2 runs (109 to 110 atoms): 265 to 506 s each on 32 vCPUs (AMD EPYC).", "single points of a free atom or molecule in VASP, in several spin states (r²SCAN, r²SCAN+rVV10, PBEsol, RPBE) (1 atoms): 59 s on 16 vCPUs (AMD EPYC).", "r²SCAN single point in VASP, with Bader's charges by critic2 (110 atoms): 172 s on 32 vCPUs (AMD EPYC).", "single points in VASP (r²SCAN, HSE06), 2 runs (109 to 110 atoms): 1,198 to 1,999 s each on 32 vCPUs (AMD EPYC).", "single points of a free atom or molecule in VASP, in several spin states (r²SCAN, HSE06) (1 atoms): 47 s on 16 vCPUs (AMD EPYC)."]}